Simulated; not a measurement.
{"formula": "Ti2Mn2CoIrSi2", "space_group": "P-4m2", "property": "surface energy and band edges", "of": {"face": "(1 0 1)", "terminations": ["2 Ti, with CoIr at 0.84 Å beneath it as cut", "2 Mn, with 2 Si at 0.83 Å beneath it as cut"]}, "method": {"name": "r²SCAN on a slab, with HSE06 for the band edges that are marked so", "program": "dft", "known_error": "In our tests on ten faces, ionisation energies were on average 0.4 eV off in HSE06 and 0.8 in r²SCAN, and up to 1.1 and 1.7 too low (MgO), and seven faces' affinities 0.3 and 0.4 eV off on average, and up to 0.9 and 1.2; the surface energy is untested."}, "notes": ["The slab has no spin, so any moment that Mn or Co would take up at the face is left out.", "The band edges given are the crystal's own.", "The surface stress is rough: in our test on one face of a metal, it went from 0.8 to 1.9 N/m with the mesh and the thickness.", "The slab's two sides differ, so its energy and stress are their means, and any pair of numbers is in the order of the terminations.", "The slab is bare and stoichiometric. A learned potential (PET-OMat) chose its cut and starting positions, from which r²SCAN relaxed it, with its middle held. A reconstruction may have been missed.", "The values leave out spin–orbit coupling.", "The remaining notes are on the crystal's structure and ground state.", "r²SCAN puts the magnetic metals Cr, Fe and Co too low in energy beside many of their compounds, so one that has been made can seem unstable, most of all where that element is among its competing phases.", "In an intermetallic compound, boride, carbide or silicide of a transition metal, the gap in r²SCAN can be too wide as well as too narrow."], "caution": "Some of these results are doubtful; see the notes after them.", "structure": {"cell": {"a": 4.088, "c": 5.794}, "sites": [["Ti", "2g", 0, 0.5, 0.2406], ["Mn", "1a", 0, 0, 0], ["Mn", "1c", 0.5, 0.5, 0.5], ["Co", "1b", 0.5, 0.5, 0], ["Ir", "1d", 0, 0, 0.5], ["Si", "2g", 0, 0.5, 0.7555]], "relaxed_in": "r²SCAN", "starting_structure": "a calculated one from the Open Quantum Materials Database", "slab": {"atoms": 48, "thickness_A": 20.0, "surface_cell": {"a": 4.09, "b": 7.09, "gamma": 90.0}}}, "values": {"mean_surface_energy_J_per_m2": 2.96, "ionisation_energy_eV": [3.25, 3.48], "electron_affinity_eV": [3.06, 3.29], "ionisation_energy_hse06_eV": [3.69, 3.47], "electron_affinity_hse06_eV": [2.54, 2.32], "work_function_eV": [3.42, 3.65], "mean_tensile_surface_stress_averaged_over_directions_N_per_m": 3.1, "outer_atoms_move_out_from_slab_middle_A": [{"Ti": -0.07}, {"Mn": -0.2}]}, "ground_state": {"method": "r²SCAN", "program": "dft", "energy_above_hull_meV_per_atom": 94, "magnetic_order": "none"}, "notes_on_the_results": {"notes": ["The slab has no gap, because its faces have states of their own or charge passes between them. Moments or a larger reconstruction could open a gap and lower the energy.", "In the slab's middle the Fermi level lies 0.2 eV under the crystal's gap. In a thick crystal, charge would pass between the face and the inside and bend the bands, so the ionisation energy and the affinity may be too low by about as much.", "The band edges in HSE06 rest on its gap for the crystal, of 1.15 eV. In our tests on eight semiconductors of Ru or Ir, HSE06's gaps were 0.3 eV wider than measured on average, and r²SCAN's were the nearer in six.", "HSE06 was run on a mesh that is coarse for a slab with no gap, so its band edges are less sure.", "HSE06 changes the step in potential across the face by 0.5 eV, far more than usual, so its band edges are less sure.", "The cut breaks 20.7 Ti–Mn (2.47 to 2.54 Å), 20.7 Ti–Si (2.81 to 2.98 Å), 6.9 Mn–Si (2.49 to 2.52 Å), 3.4 Co–Si (2.49 Å), 3.4 Ir–Si (2.52 Å), 3.4 Ti–Co (2.47 Å) and 3.4 Ti–Ir (2.54 Å) bonds per nm², besides 10.3 Mn–Co (2.89 to 2.90 Å) and 10.3 Mn–Ir (2.89 to 2.90 Å) contacts, for the two new faces together."]}, "run_times": {"this_property": ["The learned potential PET-OMat, first guess at the structure, which DFT may not use (8 atoms): 8 s on 4 vCPUs (AMD EPYC).", "The learned potential PET-OMat, screening and relaxations of candidate slabs, 3 runs (at most 128 atoms): from 24 s (1 face) to 5.4 min (13 faces) on 16 vCPUs (AMD EPYC), summing to 6.4 min.", "r²SCAN single point, 14 runs (cell with vacuum): from 17 s (32 atoms, 49 k-points) to 2.8 min (32 atoms, 196 k-points) on 16 vCPUs, summing to 22 min.", "r²SCAN single point, 9 runs: from 19 s (8 atoms, 294 k-points) to 2.4 min (8 atoms, 2,240 k-points) on 4 vCPUs (Intel Xeon), summing to 10 min.", "r²SCAN relaxation in a fixed cell, 9 runs (cell with vacuum): from 26 s (32 atoms, 24 k-points, 6 steps) to 5.3 min (48 atoms, 54 k-points, 5 steps) on 16 vCPUs, summing to 14 min.", "HSE06 single point with band energies (8 atoms, 245 k-points, bands at 3 k-points): 28 s on 16 vCPUs (Intel Xeon).", "r²SCAN single point with band energies (8 atoms, 245 k-points, bands at 1 k-point): 11 s on 4 vCPUs (Intel Xeon).", "HSE06 single point, 3 runs (cell with vacuum): from 47 s (24 atoms, 25 k-points) to 4.5 min (32 atoms, 15 k-points) on 16 vCPUs, summing to 8.3 min.", "Together these used 14 vCPU-hours.", "These runs were for 4 cuts of its faces together."]}}